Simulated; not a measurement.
{"formula": "TmAg2In", "space_group": "Fm-3m", "property": "relaxed structure and formation energy", "method": {"name": "r²SCAN", "program": "our DFT code", "known_error": "On compounds of trivalent lanthanides with 4f in the core in our tests, it missed measured volumes by 1.5% and five formation enthalpies by 0.1 eV per atom on average. Its competing phases and elements may have used one too. Put on one zero, their energies agreed within 0.13 meV per atom in nine of ten, but about one magnetic run in fifty ended in another state."}, "notes": ["A learned potential took the relaxation's first steps, and DFT finished it. No distortion of lower symmetry was looked for, except any that an order of spins or orbitals brings, so the crystal may be unstable against one.", "The hull is built from a list of measured and predicted phases of these elements, in the same method. Most of those were relaxed by a learned potential and then loosely by DFT, which in a few left the potential's cell as it was.", "The states at the Fermi level are averaged over about 0.1 eV.", "The formation energy is relative to hcp Tm (taken without spin, though weak 5d moments would lower it by about 25 meV per atom), fcc Ag and tetragonal In.", "Our list of phases has no other structure of this formula, so none was compared.", "Tm is calculated as trivalent, with its 4f electrons held in the core, so their moment and levels are left out. Its PAW file is pslibrary's, regenerated with an added f projector that was set by agreement with VASP.", "Holding 4f in the core leaves false steps in formation energy from one lanthanide to the next. The energy above the hull mostly cancels these steps. A frozen 4f shell overstates the lanthanides' contraction. In our r²SCAN tests against measured cells, insulators' volumes were typically 2% too large with Pr or Nd and 1 to 2% too small with Dy to Tm, against 0.5% too large with Y, La or Lu."], "structure": {"cell": {"a": 6.877}, "sites": [["Tm", "4a", 0, 0, 0], ["Ag", "8c", 0.25, 0.25, 0.25], ["In", "4b", 0.5, 0.5, 0.5]], "relaxed_in": "r²SCAN", "before_relaxation": {"source": "a measured one from the Crystallography Open Database", "space_group": "Fm-3m", "cell": {"a": 6.867}, "sites": [["Tm", "4a", 0, 0, 0], ["Ag", "8c", 0.25, 0.25, 0.25], ["In", "4b", 0.5, 0.5, 0.5]]}}, "values": {"formation_energy_eV_per_atom": -0.403, "energy_above_hull_meV_per_atom": 0, "band_gap_eV": 0.0, "states_at_fermi_level_per_eV_per_atom": 0.33, "unenhanced_sommerfeld_coefficient_mJ_per_K2_per_mol_of_atoms": 0.77, "density_g_per_cm3": 10.2, "volume_Å3_per_atom": 20.33, "magnetic_order_without_4f_moments": "none", "dimensions_of_bonding": 3, "is_polar": false, "nearest_neighbours_Å": {"Ag–In": 2.98, "Tm–Ag": 2.98}, "neighbours": {"Tm": "8 Ag at 2.98 Å and 6 In at 3.44 Å", "Ag": "4 Tm at 2.98 Å, 4 In at 2.98 Å and 6 Ag at 3.44 Å", "In": "8 Ag at 2.98 Å and 6 Tm at 3.44 Å"}, "lowest_mixture_of_other_formulas": [{"formula": "TmAgIn", "space_group": "P-62m", "share_of_atoms": 0.75, "formation_energy_eV_per_atom": -0.491, "structure_is_by_analogy": true}, {"formula": "Ag", "share_of_atoms": 0.25}], "energy_above_that_mixture_meV_per_atom": -35}, "measured": ["Measured at an unlisted temperature: a = 6.867 Å (Galera et al., Journal of the Less Common Metals, 1984; COD 1509654). The relaxed volume is 0.4% larger.", "Measured: volume 20.24 Å³/atom (diffraction)."], "notes_on_the_results": {"notes": ["The relaxed crystal is itself among the listed phases, one from the Materials Project, and the Materials Project or the COD lists a sample in its space group.", "No lower state came from starting with parallel spins."]}, "run_times": {"relaxation_and_ground_state": ["Our DFT code, r²SCAN single point, 4 runs (4 atoms): from 4 s to 6 s (both of those: 7×7×7 k-mesh, spin-polarised, light settings) on 4 vCPUs (AMD EPYC), summing to 20 s.", "Our DFT code, r²SCAN relaxation, 2 runs (4 atoms): 9 s (8×8×8 k-mesh, 5 steps) and 15 s (14×14×14 k-mesh, 4 steps) on 4 vCPUs (AMD EPYC).", "Our DFT code, r²SCAN single point with band energies (4 atoms, 8×8×8 k-mesh, bands at 108 k-points): 10 s on 4 vCPUs (AMD EPYC).", "Together these used 3.6 vCPU-minutes."]}}